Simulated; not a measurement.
{"formula": "C2H6BaN8O4", "space_group": "C2/c", "property": "refractive index and optical absorption", "method": {"name": "r²SCAN+rVV10 by independent particles, moved to HSE06's gap, without excitons, local fields, phonons or spin–orbit coupling", "program": "dft", "known_error": "In our tests on 54 crystals with direct gaps over 1.2 eV, it missed the refractive index measured below the gap by 3% on average, while Abbe numbers were about a quarter too high, and absorption near the edge was often only half the measured."}, "notes": ["Local fields, which are strong in a molecule or a molecular ion, would lower the index most along its bonds, and can halve the birefringence, though they hardly changed a carbonate's.", "The remaining notes are on the crystal's structure and ground state.", "The gap in r²SCAN+rVV10 is typically 20 to 30% too narrow, by our tests."], "structure": {"cell": {"a": 15.451, "b": 6.156, "c": 9.143, "beta": 107.06}, "sites": [["Ba", "4e", 0, 0.1416, 0.25], ["C", "8f", 0.1931, 0.4619, 0.8533], ["O", "8f", 0.0101, 0.2451, 0.5673], ["O", "8f", 0.1077, 0.4836, 0.8116], ["N", "8f", 0.1644, 0.0228, 0.0072], ["N", "8f", 0.1678, 0.0971, 0.1413], ["N", "8f", 0.2461, 0.387, 0.7707], ["N", "8f", 0.25, 0.4878, 0.4921], ["H", "8f", 0.044, 0.3188, 0.9234], ["H", "8f", 0.0578, 0.3279, 0.6411], ["H", "8f", 0.2377, 0.4333, 0.5944]], "relaxed_in": "r²SCAN+rVV10", "starting_structure": "a measured one from the Crystallography Open Database"}, "values": {"refractive_index_at_long_wavelengths": 1.71, "electronic_permittivity": 2.93, "refractive_index_at_589_nm": 1.74, "refractive_index_at_589_nm_by_polarisation": {"along b": 1.57, "at 27° from c": 1.78, "at 44° from a": 1.84}, "birefringence_at_long_wavelengths": 0.251, "birefringence_at_589_nm": 0.267, "abbe_number": 42, "onset_of_direct_absorption_at_1_per_μm_eV": 5.22, "onset_above_band_gap_eV": 0.06, "onset_of_direct_absorption_at_10_per_μm_eV": 5.34, "direct_absorption_at_589_nm_per_μm": 0, "efficiency_of_an_ideal_solar_cell_0.5_μm_thick_by_direct_absorption_percent": 0.0}, "ground_state": {"method": "r²SCAN+rVV10", "program": "dft", "energy_above_hull_meV_per_atom": 204, "magnetic_order": "none"}, "notes_on_the_results": {"notes": ["Every transition is moved up by 1.09 eV, which makes the least direct gap 5.20 eV, as in HSE06. The band gap in HSE06 is 5.16 eV, and without phonons nothing is absorbed between the two.", "The transition across r²SCAN+rVV10's least direct gap, at Γ, is weak: its Kane energy 2|p|²/m is 0.13 eV, as a mean over polarisations. The first transition at that point whose mean Kane energy is 1 eV or more lies 2.15 eV higher.", "Some polarisation reaches 1 per μm at 5.20 eV, and at 5.37 eV all of them do, a spread of 0.17 eV. The first polarisation lies along b and the last along a, 90° apart.", "Up to 12 eV, the mean ε₂, smoothed, has 5 peaks, of which the lowest in energy and the most prominent are 1.9 at 5.6 eV, 5.7 at 7.7 eV, 2.6 at 9.3 eV and 2.8 at 10.1 eV.", "The onsets share the error of HSE06's gap. In our tests on crystals other than halides to which it gave 4 to 6 eV, HSE06 missed 14 measured band gaps by 0.4 eV on average, nearly always too narrow, and 28 edges of absorption by as much, either way."]}, "run_times": {"this_property": ["HSE06 single point with band energies (42 atoms, 15 k-points, bands at 5 k-points): 33 s on 16 vCPUs (AMD EPYC).", "r²SCAN+rVV10 single point with independent-particle optics, 2 runs (42 atoms, 36 k-points): 20 s (1 k-point for the optics, 74 empty bands) and 5.7 min (112 empty bands) on 16 vCPUs (AMD EPYC).", "Together these used 1.7 vCPU-hours."]}}